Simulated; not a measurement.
{"formula": "U3O8", "space_group": "Cmmm", "property": "band gap", "method": {"name": "HSE06, without phonons or spin–orbit coupling", "program": "dft", "known_error": "We have no test on such magnets, and in our tests on four magnetic dioxides of actinides HSE06 missed the measured gap by 0.3 eV on average."}, "notes": ["Whether the gap is direct is judged in the zone of the magnetic cell, which is twice as large as the crystal's primitive cell and folds its bands.", "Spin–orbit coupling, which is left out, splits a partly filled f shell, and may change this gap markedly.", "The remaining notes are on the crystal's structure and ground state.", "A real form can lie above another if it is made at high pressure or temperature. DFT can also misrank two forms, as r²SCAN puts rutile above anatase, and hcp Co above bcc.", "The ground state's moments on uranium are the spins alone, without the orbital moments that spin–orbit coupling brings. The real moments on uranium, and their order, may be quite different, or they may vanish.", "r²SCAN+U can choose the wrong magnetic order, or give one to a crystal that really has none."], "structure": {"cell": {"a": 7.111, "b": 11.467, "c": 4.144}, "sites": [["U", "2a", 0, 0, 0], ["U", "4i", 0, 0.319, 0], ["O", "2b", 0.5, 0, 0], ["O", "2d", 0, 0, 0.5], ["O", "4j", 0, 0.3144, 0.5], ["O", "8p", 0.1814, 0.143, 0]], "relaxed_in": "r²SCAN+U (U = 1 eV on uranium)", "starting_structure": "a calculated one from the Materials Project"}, "values": {"band_gap_eV": 2.65, "gap_type": "indirect", "least_direct_gap_eV": 2.71, "band_gap_with_spin_orbit_eV": null, "sizes_of_the_largest_moments_within_atomic_spheres_μB": {"U": 0.87}}, "measured": ["Measured on U3O8 (Amm2): band gap 1.89 eV (film, UV-vis spectroscopy)."], "ground_state": {"method": "r²SCAN+U", "program": "dft", "energy_above_hull_meV_per_atom": 6, "band_gap_eV": 1.32, "band_gap_with_spin_orbit_eV": 0.94, "magnetic_order": "antiferromagnetic"}, "notes_on_the_results": {"notes": ["HSE06 with spin–orbit coupling isn't set up here for magnets. The change that the coupling makes in r²SCAN+U would leave a gap of 2.27 eV, but what it does to this partly filled shell there needn't hold in HSE06.", "The remaining notes are on the crystal's structure and ground state.", "The crystal's relaxation began in space group Cmcm with 22 atoms in the primitive cell, and ended within 0.03 Å of the higher symmetry of space group Cmmm.", "The crystal lies 6 meV per atom above another structure of this formula, a measured one (COD 2107047) in space group Cmcm."]}, "run_times": {"this_property": ["HSE06 single point with band energies, 2 runs (22 atoms, 3×3×3 k-mesh, bands at 5 k-points, spin-polarised): 4.9 to 5.3 min each on 16 vCPUs (AMD EPYC).", "PBEsol+U single point, 2 runs (22 atoms, 8 k-points, spin-polarised): 12 to 15 s each on 4 vCPUs (AMD EPYC).", "PBEsol+U search for the lowest filling of the orbitals (22 atoms, 8 k-points, spin-polarised, light settings): 1.8 min on 4 vCPUs (AMD EPYC).", "Together these used 2.9 vCPU-hours."]}}